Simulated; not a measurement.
{"formula": "La2Ir4Ge3P", "space_group": "P-4m2", "property": "Mössbauer parameters", "of": {"nucleus": "193Ir"}, "method": {"name": "r²SCAN", "program": "dft", "known_error": "These runs use's own PAW data, which differ from the ground state's."}, "notes": ["Spin–orbit coupling is left out, which can move the gradients at and beside Ir. In our tests it moved some heavy elements' by next to nothing, and Bi's in Bi₂Se₃ by over half."], "structure": {"cell": {"a": 4.298, "c": 9.937}, "sites": [["La", "2g", 0, 0.5, 0.2608], ["Ir", "1a", 0, 0, 0], ["Ir", "1b", 0.5, 0.5, 0], ["Ir", "2g", 0, 0.5, 0.615], ["Ge", "1c", 0.5, 0.5, 0.5], ["Ge", "2g", 0, 0.5, 0.8681], ["P", "1d", 0, 0, 0.5]], "relaxed_in": "r²SCAN", "starting_structure": "a calculated one from the Alexandria database"}, "values": {"sites": {"Ir1": {"isomer_shift_mm_per_s": -0.54, "quadrupole_splitting_mm_per_s": 0.49, "Vzz_1e21_V_per_m2": 3.15, "asymmetry": 0, "Vzz_axis": "along c"}, "Ir2": {"isomer_shift_mm_per_s": -0.53, "quadrupole_splitting_mm_per_s": 0.63, "Vzz_1e21_V_per_m2": 4.06, "asymmetry": 0, "Vzz_axis": "along c"}, "Ir3": {"isomer_shift_mm_per_s": 0.61, "quadrupole_splitting_mm_per_s": 1.46, "Vzz_1e21_V_per_m2": 9.4, "asymmetry": 0.25, "Vzz_axis": "at right angles to c"}}, "mean_isomer_shift_mm_per_s": 0.04}, "ground_state": {"method": "r²SCAN", "program": "dft", "energy_above_hull_meV_per_atom": 2, "magnetic_order": "none"}, "notes_on_the_results": {"notes": ["The parameters are for atoms at rest. Velocities are for the γ ray of 73 keV. The splitting has the sign of eQVzz, for the ground level's tabulated quadrupole moment Q of +751 mb (Stone, IAEA, INDC(NDS)-0833, 2021). A site's number counts its element's sites in the structure's order.", "By Löwdin's projections in the DFT code, Ir1's d orbitals hold 8.07 electrons, and dxy + dx²−y² − (dxz + dyz)/2 − dz² is −0.23, with z along the axis of Vzz; Ir2's d orbitals hold 8.07 electrons, and dxy + dx²−y² − (dxz + dyz)/2 − dz² is −0.21, with z along the axis of Vzz; Ir3's d orbitals hold 8.07 electrons, and dxy + dx²−y² − (dxz + dyz)/2 − dz² is +0.06, with z along the axis of Vzz. These counts move charge from anions to cations, so they compare only between sites with like neighbours, and to about 0.03 electron. A positive imbalance makes Vzz more positive, but uneven p orbitals, which aren't counted, often outweigh it.", "The isomer shift is against Ir metal, from the density at the nucleus by a straight line that is fitted to the measured shifts of 7 sites. So few sites make the known error itself unsure, and five of them are complex ions, which we calculated in salts of our own choice."]}, "run_times": {"this_property": ["r²SCAN single point with electric field gradients (10 atoms, 2,250 k-points): 3.1 min on 4 vCPUs (Intel Xeon).", "r²SCAN single point with electric field gradients on a coarser k-mesh as a check (10 atoms, 1,024 k-points): 68 s on 4 vCPUs (Intel Xeon).", "r²SCAN single point (10 atoms, 486 k-points): 42 s on 4 vCPUs (AMD EPYC).", "Together these used 20 vCPU-minutes."]}}